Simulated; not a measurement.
{"formula": "CsCoF4", "space_group": "I4/mcm", "property": "relaxed structure and formation energy", "method": {"name": "r²SCAN+U (U = 2.3 eV on Co)", "program": "dft", "known_error": "On oxides and halides with a U in our tests, it missed measured formation enthalpies by 0.03 eV per atom and volumes by 1% on average. Its competing phases and elements may have used any of our builds. Put on one zero, their energies agreed within 0.13 meV per atom in nine of ten, but about one magnetic run in fifty ended in another state."}, "notes": ["The hull is built from a list of measured and predicted phases of these elements, in the same method. Most of those were relaxed by a learned potential and then loosely by DFT, which in a few left the potential's cell as it was.", "The energies of the metals with a U, and of O₂, F₂ and Cl₂, each have a shift that is fitted to measured formation enthalpies.", "In our tests on fluorides of Cr and Co, the method favoured the metal's higher valence by about 0.2 eV per metal atom, which bears on the energy above the hull.", "A label such as Cs1 counts that element's sites, in the structure's order.", "The formation energy is relative to bcc Cs, Co's fitted energy and F₂'s fitted energy.", "In our tests on five chlorides and bromides, the gap in r²SCAN with a U was up to 1.5 eV too narrow. We have tested no fluoride, whose gap may be several eV too narrow.", "r²SCAN+U can choose the wrong magnetic order, or give one to a crystal that really has none."], "caution": "Some of these results are doubtful; see the notes after them.", "structure": {"cell": {"a": 12.544, "c": 12.955}, "sites": [["Cs", "4a", 0, 0, 0.25], ["Cs", "16l", 0.1612, 0.6612, 0.1763], ["Co", "4d", 0, 0.5, 0], ["Co", "16k", 0.0769, 0.2082, 0], ["F", "8g", 0, 0.5, 0.1405], ["F", "8h", 0.2783, 0.7783, 0], ["F", "16k", 0.0011, 0.6558, 0], ["F", "16k", 0.0665, 0.856, 0], ["F", "32m", 0.0797, 0.2093, 0.1409]], "relaxed_in": "r²SCAN+U (U = 2.3 eV on Co)", "before_relaxation": {"source": "a measured one from the Crystallography Open Database", "space_group": "I-4c2", "cell": {"a": 12.435, "c": 12.861}, "sites": [["Cs", "4a", 0, 0, 0.25], ["Cs", "16i", 0.1567, 0.3341, 0.1799], ["Co", "4d", 0, 0.5, 0], ["Co", "16i", 0.0749, 0.2068, 0.5139], ["F", "8g", 0, 0.5, 0.1433], ["F", "8h", 0.2208, 0.7208, 0], ["F", "16i", 0.0014, 0.3432, 0.0101], ["F", "16i", 0.0655, 0.1412, 0.0088], ["F", "16i", 0.0767, 0.2094, 0.6444], ["F", "16i", 0.0803, 0.2088, 0.3632]]}}, "values": {"formation_energy_eV_per_atom": -2.541, "energy_above_hull_meV_per_atom": 0, "band_gap_eV": 2.62, "gap_is_direct": true, "least_direct_gap_eV": 2.62, "density_g_per_cm3": 4.36, "volume_Å3_per_atom": 16.99, "magnetic_order": "antiferromagnetic", "kind_of_order_is_decided_in_this_method": true, "net_moment_μB_per_formula_unit": 0.0, "dimensions_of_bonding": 3, "is_polar": false, "nearest_neighbours_Å": {"Co–F": 1.82, "Cs–F": 2.9}, "neighbours": {"Cs1": "8 F at 3.15 Å [8 more F at 3.80 Å]", "Cs2": "13 F at 2.90 to 3.72 Å, 1 Co at 3.66 Å and 1 Cs at 3.68 Å [1 more F at 4.33 Å]", "Co1 and Co2": "6 F at 1.82 to 2.02 Å [CoF₆ octahedron, uneven bonds, angles 84 to 94°]", "F1": "1 Co at 1.82 Å and 4 Cs (2 at 2.90 and 2 at 3.72 Å)", "F2 and F3": "2 Co at 1.95 to 2.02 Å (142 to 150° apart) and 2 Cs at 3.04 to 3.09 Å", "F4": "2 Co at 1.97 Å (179° apart)", "F5": "1 Co at 1.83 Å and 4 Cs at 3.05 to 3.46 Å"}, "shortest_distances_of_other_pairs_Å": {"Co–Co": 3.79}, "lowest_mixture_of_other_formulas": [{"formula": "Cs3Co2F9", "space_group": "Cmcm", "share_of_atoms": 0.583, "formation_energy_eV_per_atom": -2.609, "structure_is_by_analogy": true}, {"formula": "CsCo2F7", "space_group": "P-1", "share_of_atoms": 0.417, "formation_energy_eV_per_atom": -2.384, "structure_is_from": "our own calculations"}], "energy_above_that_mixture_meV_per_atom": -26}, "measured": ["Measured at 2 K, in space group I-4c2: a = 12.435 Å and c = 12.861 Å (Lacorre et al., Journal of Solid State Chemistry, 1991; COD 1000491). The relaxed volume is 2.5% larger. The relaxed crystal is more symmetric than the measured one: its cell's shape differs by strains of up to 0.1%, and its atoms are displaced by up to 0.18 Å.", "Measured on CsCoF4 (I-4c2): volume 16.57 Å³/atom (diffraction)."], "notes_on_the_results": {"notes": ["DFT reaches this structure both by itself and after a learned potential has taken the relaxation's first steps. No distortion of lower symmetry was looked for, except any that an order of spins or orbitals brings, so the crystal may be unstable against one.", "An atom of Co has a shortest bond of 1.82 Å, against 1.68 in the starting structure. So it may have ended in a higher spin state than the real crystal's, and then the structure, moments and gap aren't the real one's.", "The crystal's relaxation began in space group I-4c2 with 60 atoms in the primitive cell, and ended within 0.03 Å of the higher symmetry of space group I4/mcm.", "Through its 6 F, each Co shares corners with 4 Co (Co–F–Co 142 to 179°). That count leaves out Cs.", "Another structure of this formula, one built by analogy with a form of CsFeF₄, in space group P4/nmm, lies 1 meV per atom below the crystal, which counts as a tie, and its volume is about 4% smaller.", "Occupations of the d shells' natural orbitals, out of 1 for each spin, with U = 2.3 eV on Co: Co1, majority 1.00 × 3, 0.99 × 2 and minority 1.00, 0.32, 0.17, 0.13 × 2; Co2, majority 1.00 × 3, 0.99 × 2 and minority 1.00, 0.32, 0.16, 0.13 × 2.", "The electrons with a U may settle in several states, and this is the lowest that a search found in this cell.", "The band gap is direct, at the zone-boundary point k = (0.5, 0, 0.5). The conduction bands are as low at the zone-boundary point k = (0.5, 0.5, 0), to within 0.01 eV. Here k is in the reciprocal axes of the conventional cell."]}, "run_times": {"relaxation_and_ground_state": ["The learned potential PET-OMat, first guess at the structure, which DFT may not use (60 atoms): 12 s on 4 vCPUs (Intel Xeon).", "r²SCAN+U single point, 84 runs (spin-polarised): from 15 s to 83 s (both of those: 60 atoms, 2×2×2 k-mesh, light settings) on 16 vCPUs, summing to 39 min.", "r²SCAN+U single point (60 atoms, 2×2×2 k-mesh, light settings): 19 s on 4 vCPUs (Intel Xeon).", "r²SCAN+U search for the lowest filling of the orbitals, 3 runs (60 atoms, 4 k-points, spin-polarised, light settings): 2.7 to 34 min each on 16 vCPUs (AMD EPYC), summing to 41 min.", "r²SCAN+U search for the lowest filling of the orbitals (60 atoms, 4 k-points, spin-polarised, light settings): 4.3 min on 4 vCPUs (Intel Xeon).", "r²SCAN+U relaxation, 8 runs (60 atoms, spin-polarised): from 38 s (2×2×2 k-mesh, 5 steps) to 4.2 min (3×3×3 k-mesh, 11 steps) on 16 vCPUs, summing to 13 min.", "r²SCAN+U single point with band energies, 2 runs (60 atoms, 45 k-points, spin-polarised): 75 s (bands at 21 k-points) and 2.6 min (bands at 30 k-points) on 16 vCPUs (AMD EPYC).", "Together these used 26 vCPU-hours."]}}